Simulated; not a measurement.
{"formula": "KNbF6", "space_group": "P4_2/mcm", "property": "surface energy and band edges", "of": {"face": "(1 0 2)", "termination": "F, with F at 0.72 Å and F at 1.30 Å beneath it as cut"}, "method": {"name": "r²SCAN on a slab, with HSE06 for the band edges that are marked so", "program": "dft", "known_error": "In our tests on ten faces, ionisation energies were on average 0.4 eV off in HSE06 and 0.8 in r²SCAN, and up to 1.1 and 1.7 too low (MgO), and seven faces' affinities 0.3 and 0.4 eV off on average, and up to 0.9 and 1.2; the surface energy is untested."}, "notes": ["The cut breaks 10.6 K–F (2.60 to 3.02 Å) bonds per nm², for the two new faces together.", "The slab is bare and stoichiometric. A learned potential (PET-OMat) chose its cut and starting positions, from which r²SCAN relaxed it, with its middle held. A reconstruction may have been missed.", "The remaining notes are on the crystal's structure and ground state.", "The gap of a halide in r²SCAN is typically 25 to 35% too narrow, by our tests."], "caution": "Some of these results are doubtful; see the notes after them.", "structure": {"cell": {"a": 5.262, "c": 9.673}, "sites": [["K", "2b", 0, 0, 0.25], ["Nb", "2c", 0.5, 0.5, 0], ["F", "4i", 0.2429, 0.2429, 0], ["F", "8o", 0.3181, 0.3181, 0.362]], "relaxed_in": "r²SCAN", "starting_structure": "a calculated one from the Materials Project", "slab": {"atoms": 80, "thickness_A": 17.8, "surface_cell": {"a": 5.26, "b": 14.29, "gamma": 90.0}}}, "values": {"surface_energy_J_per_m2": 0.13, "ionisation_energy_eV": 10.04, "electron_affinity_eV": 3.92, "ionisation_energy_hse06_eV": 11.18, "electron_affinity_hse06_eV": 3.59, "gap_at_face_eV": 6.12, "tensile_surface_stress_averaged_over_directions_N_per_m": 0.2, "outer_atoms_move_out_from_slab_middle_A": {"F": 0.0}}, "ground_state": {"method": "r²SCAN", "program": "dft", "energy_above_hull_meV_per_atom": 0, "magnetic_order": "none"}, "notes_on_the_results": {"notes": ["The face is weakly bound and r²SCAN lacks long-range dispersion forces, so its surface energy may be too low.", "The gap is wider than any in our tests, so the band edges may be off by more than in those.", "The remaining notes are on the crystal's structure and ground state.", "The crystal's relaxation began in space group P-4c2 with 16 atoms in the primitive cell, and ended within 0.03 Å of the higher symmetry of space group P4_2/mcm."]}, "run_times": {"this_property": ["The learned potential PET-OMat, first guess at the structure, which DFT may not use (16 atoms): 8 s on 4 vCPUs (Intel Xeon).", "The learned potential PET-OMat, screening and relaxations of candidate slabs, 3 runs (at most 128 atoms): from 2.3 min (1 face) to 19 min (13 faces) on 16 vCPUs (AMD EPYC), summing to 25 min.", "r²SCAN relaxation in a fixed cell, 2 runs (48 atoms, cell with vacuum): 27 s (6 k-points, 5 steps) and 50 s (8 k-points, 10 steps) on 16 vCPUs (AMD EPYC).", "r²SCAN single point, 4 runs: from 9 s (16 atoms, 63 k-points) to 55 s (48 atoms, 9 k-points, cell with vacuum) on 4 vCPUs (Intel Xeon), summing to 2.2 min.", "r²SCAN relaxation in a fixed cell, 4 runs (cell with vacuum): from 26 s (64 atoms, 9 k-points, 5 steps) to 60 s (80 atoms, 8 k-points, 7 steps) on 16 vCPUs (AMD EPYC), summing to 2.6 min.", "r²SCAN single point, 4 runs (cell with vacuum): from 16 s (64 atoms, 9 k-points) to 45 s (80 atoms, 8 k-points) on 16 vCPUs (AMD EPYC), summing to 1.9 min.", "r²SCAN single point, 4 runs: from 14 s (32 atoms, 3×3×3 k-mesh) to 47 s (48 atoms, 4 k-points, cell with vacuum) on 4 vCPUs (AMD EPYC), summing to 2.2 min.", "r²SCAN single point with band energies, 3 runs (cell with vacuum): from 45 s (96 atoms, 9 k-points, bands at 10 k-points) to 69 s (80 atoms, 8 k-points, bands at 18 k-points) on 16 vCPUs (AMD EPYC), summing to 2.8 min.", "r²SCAN single point with band energies, 2 runs (16 atoms, bands at 1 k-point): 8 s (18 k-points) and 9 s (32 k-points) on 4 vCPUs (AMD EPYC).", "HSE06 single point with band energies (16 atoms, 18 k-points, bands at 3 k-points): 12 s on 16 vCPUs (AMD EPYC).", "HSE06 single point, 3 runs (cell with vacuum): from 51 s (48 atoms, 3 k-points) to 67 s (64 atoms, 4 k-points) on 16 vCPUs (AMD EPYC), summing to 2.9 min.", "Together these used 10 vCPU-hours.", "These runs were for 3 cuts of its faces together."]}}